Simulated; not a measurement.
{"formula": "Sr2MgIrO6", "space_group": "Fm-3m", "property": "band gap", "method": {"name": "HSE06, without phonons or spin–orbit coupling", "program": "dft", "known_error": "In our one test on a magnet of a 4d or 5d metal HSE06's gap was about 2 eV wider than the measured one, and in 44 magnetic insulators of 3d metals it missed by 0.7 eV on average."}, "notes": ["Whether the gap is direct is judged in the zone of the magnetic cell, which is twice as large as the crystal's primitive cell and folds its bands.", "HSE06 with spin–orbit coupling isn't set up here for magnets.", "Spin–orbit coupling, which is left out, may change this gap.", "The remaining notes are on the crystal's structure and ground state.", "The magnetic orders were compared without spin–orbit coupling, which is strong on Ir, and can change which is lowest.", "r²SCAN can choose the wrong magnetic order, or give one to a crystal that really has none."], "caution": "Some of these results are doubtful; see the notes after them.", "values": {"band_gap_eV": 1.38, "gap_type": "indirect", "least_direct_gap_eV": 1.66, "band_gap_with_spin_orbit_eV": null}, "structure": {"cell": {"a": 7.889}, "sites": [["Sr", "8c", 0.25, 0.25, 0.25], ["Mg", "4a", 0, 0, 0], ["Ir", "4b", 0.5, 0.5, 0.5], ["O", "24e", 0.257, 0, 0]], "relaxed_in": "r²SCAN", "starting_structure": "a calculated one from the Materials Project"}, "ground_state": {"method": "r²SCAN", "program": "dft", "energy_above_hull_meV_per_atom": 0, "band_gap_eV": 0.21, "band_gap_with_spin_orbit_eV": 0.27, "magnetic_order": "antiferromagnetic"}, "notes_on_the_results": {"notes": ["HSE06 can hold up moments and open a false gap in a compound of a 4d or 5d metal that is really a metal, as many ruthenates and molybdates are."]}, "run_times": {"this_property": ["HSE06 single point (20 atoms, 32 k-points, spin-polarised): 44 s on 16 vCPUs (AMD EPYC)."]}}